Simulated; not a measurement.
{"formula": "NiAu", "space_group": "P4/nmm", "property": "magnetic ground state among collinear orders", "method": {"name": "r²SCAN", "program": "our DFT code", "known_error": "On metals of V to Ni other than oxides and halides in our tests, it told rightly whether a magnet has a net moment or is an antiferromagnet in 82 of 96, made strong magnets' net moments 14% too large on average, and gave moments to 13 of 22 that have no magnetic order. Its competing phases and elements may have used any of our builds. Put on one zero, their energies agreed within 0.13 meV per atom in nine of ten, but about one magnetic run in fifty ended in another state."}, "notes": ["The moments are spins alone, and a site's is that within a sphere whose radius is about 0.4 of its atom's shortest bond.", "The values with spin–orbit coupling rest on a further run, with no atom moved and the spins started along c. All the others leave it out.", "Plain r²SCAN's moments in the antiferromagnetic metals that we tested were about right where the measured ones are large, but 1 to 2 μB too high where those are about 2 μB or less. Plain r²SCAN also gives moments, small or large, to many metals that have no magnetic order."], "caution": "Some of these results are doubtful; see the notes after them.", "structure": {"origin_choice": 2, "cell": {"a": 2.808, "c": 7.148}, "sites": [["Ni", "2c", 0.25, 0.25, 0.0933], ["Au", "2c", 0.25, 0.25, 0.6558]], "relaxed_in": "r²SCAN", "starting_structure": "a calculated one from the Alexandria database"}, "values": {"magnetic_order": "antiferromagnetic", "kind_of_order_is_decided_in_this_method": false, "net_moment_μB_per_formula_unit": 0.0, "site_moments_μB": {"Ni": [0.78, -0.78]}, "with_spin_orbit": {"sizes_of_spin_moments_μB": {"Ni": 0.77}}, "without_it_on_the_same_k_points": {"sizes_of_spin_moments_μB": {"Ni": 0.78}}, "list_of_orders": [{"order": "the ground state's order (spins opposed in none of the Ni–Ni pairs at 2.39 Å, none at 6.11 Å, all at 6.14 Å and all at 7.15 Å)", "energy_meV_per_magnetic_atom": -2.8}, {"order": "parallel spins", "energy_meV_per_magnetic_atom": 0}, {"order": "spins opposed in 1/4 of the Ni–Ni pairs at 2.39 Å, 3/4 at 6.11 Å, 3/4 at 6.14 Å and all at 7.15 Å", "energy_meV_per_magnetic_atom": 31}, {"order": "spins opposed in 1/4 of the Ni–Ni pairs at 2.39 Å, 1/4 at 6.11 Å, 1/4 at 6.14 Å and none at 7.15 Å (0.6 μB on Ni)", "energy_meV_per_magnetic_atom": 38}]}, "ground_state": {"method": "r²SCAN", "program": "our DFT code", "energy_above_hull_meV_per_atom": 87}, "repeats": [{"of": "relaxation and ground state", "report": ["VASP relaxed NiAu again in r²SCAN, from our DFT code's structure but with its own starting spins, with VASP's own PAW files and energies of the elements. Our DFT code's values are in brackets.", "It has space group P4/nmm, with a = 2.816 Å (2.808 Å), c = 7.109 Å (7.148 Å), and no atom shifted by more than 0.001 Å within the cell.", "Formation energy: 0.092 eV per atom (0.087).", "Volume: 14.10 Å³ per atom (14.09).", "Gap: 0.00 eV (0.00).", "Net moment: 0.00 μB per formula unit (0.00).", "Largest site moment: 0.78 μB (0.78).", "Magnetism: undecided, since the lowest states are too close to rank with confidence. One has a net moment of 0.7 μB per formula unit, and the results here are for another, which is antiferromagnetic, with no net moment. Spins are parallel out to 5.63 Å, and opposed in half of the Ni–Ni pairs at 6.12 Å and in none at 6.30 Å. The spins form (001) layers 1.3 to 5.8 Å apart, two up and two down. The moments within atomic spheres, whose radii are about 0.4 of each atom's shortest bond and so grow with it, are Ni ±0.78 μB.", "This is the lowest state found from 12 collinear starts. On the structure relaxed from parallel spins, rougher runs with fewer k-points give the states these energies in meV per Ni, by the share of Ni–Ni pairs that are opposed: this order (none at 2.39 Å, all at 6.04 Å and all at 7.00 Å), −2.7; parallel, 0; 1/4 at 2.39 Å, 3/4 at 6.04 Å and all at 7.00 Å, +32; 1/4 at 2.39 Å, 1/4 at 6.04 Å and none at 7.00 Å, +42. With each relaxed and with the full k-points, this state lies 1.7 meV per Ni below parallel spins. The list leaves out further states, from +54 up."], "run_times": {"this_calculation": ["VASP, r²SCAN single point, 11 runs (light settings): from 72 s (4 atoms, 384 k-points) to 18 min (8 atoms, 243 k-points, spin-polarised) on 4 vCPUs, summing to 63 min.", "VASP, r²SCAN single point, 6 runs (spin-polarised): from 3.5 min (8 atoms, 192 k-points, light settings) to 22 min (16 atoms, 108 k-points, light settings) on 16 vCPUs, summing to 74 min.", "The learned potential PET-OMat, finite-difference Hessian to precondition DFT's relaxation, 3 runs: from 9 s (8 atoms) to 12 s (4 atoms) on 4 vCPUs (AMD EPYC), summing to 33 s.", "VASP, r²SCAN relaxation, 4 runs (spin-polarised): from 3.5 min (4 atoms, 384 k-points, 3 steps) to 48 min (8 atoms, 1,014 k-points, 3 steps) on 16 vCPUs, summing to 80 min.", "VASP, r²SCAN single point with band energies (8 atoms, 1,014 k-points, bands at 130 k-points, spin-polarised): 21 min on 16 vCPUs (AMD EPYC).", "Together these used 51 vCPU-hours."]}}], "notes_on_the_results": {"notes": ["By their coarse meshes of k-points, the list's energies can be several meV off.", "The magnetic order is undecided, since the lowest states are too close to rank with confidence. One of them has a net moment of 0.7 μB per formula unit, and the values are for another. Spins are parallel out to 6.11 Å, and opposed in all of the Ni–Ni pairs at 6.14 Å and in none at 6.28 Å. The spins form (001) layers 1.3 to 5.8 Å apart, two up and two down.", "This is the lowest state found from 12 collinear starts. The list's distances and energies, per Ni, are from rougher runs with fewer k-points, on the structure relaxed from parallel spins. With the full k-points, and relaxed only where that promised a gain, this state lies 2.2 meV per Ni below parallel spins. Relaxing this order promised next to no gain, so its structure is the one to which the parallel start relaxed. The list leaves out further states, from +56 up."]}}